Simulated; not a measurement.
{"formula": "Pb2EuAl3O8", "space_group": "Pn-3m", "property": "orbital make-up of the electronic states", "method": {"name": "r²SCAN, with Löwdin's projections of the states", "program": "our DFT code", "known_error": "In our tests on 61 crystals, our DFT code and VASP agreed within 0.05 eV on a centre and 1 point on a share nine times in ten, but another choice of orbitals often changes a share by 10 to 60% of itself, and typically moves a centre by 0.1 eV, or by 0.3 for an early metal's d and 0.7 for a metal's p."}, "notes": ["Our DFT code projects the states on free atoms' orbitals, made orthogonal by Löwdin's method, and our own script averages over energy, so counts and shares are approximate.", "A shell's centre is the mean energy of the middle 80% of its filled states, over all its element's atoms, and its marks are the means around their 10% and 90% points. Its count includes its share of the bonds, so a formally empty shell has one too.", "What a shell has below the lowest energy that is counted, as in the 2s bands of N, O and F, is left out, so its count can be short.", "Energies are from the valence-band top, and states are counted down to −12 eV, or −17 for Pb 6s. A shell may have gaps between its marks, so its centre is a mean and needn't be a level. Weight in a distant band can pull a mark far out, and the centre too.", "The shares of the highest filled and the lowest empty state are means over any states that are degenerate with them. Those within 0.3 eV can differ, since a flatter band nearby can outweigh that state.", "The rest of the states lies in shells that aren't named, such as most elements' outer s, or in no orbital, as between the atoms. Most metals' empty p shells aren't projected on, so their neighbours' counts and shares take in part of that weight.", "The d shell of Eu is wide enough to take in part of the neighbours' states, so its weight in the filled states can be too high.", "These states are calculated without spin–orbit coupling, which would split Eu 4f and Pb 6p.", "The remaining notes are on the crystal's structure and ground state.", "r²SCAN puts Eu's filled 4f levels too high, which narrows the gap of a compound of divalent Eu or closes it, and its volume can be 5% too small. It also binds trivalent Eu too weakly, by about 0.6 eV for each Eu atom beyond its usual error, in our test against measurement.", "Beside the open 4f shell of trivalent Ce, Eu or Yb, the gap in r²SCAN usually opens at the 4f levels, and was 4 to 8 times too narrow in our tests on five oxides.", "r²SCAN can choose the wrong magnetic order, or give one to a crystal that really has none."], "caution": "The crystal's structure or ground state is in some doubt; see the notes after the results.", "structure": {"origin_choice": 2, "cell": {"a": 9.494}, "sites": [["Pb", "8e", 0.384, 0.384, 0.384], ["Eu", "4b", 0, 0, 0], ["Al", "12f", 0.5, 0.25, 0.75], ["O", "8e", 0.1397, 0.1397, 0.1397], ["O", "24k", 0.0925, 0.0925, 0.7628]], "relaxed_in": "r²SCAN", "starting_structure": "a measured one from the Crystallography Open Database"}, "values": {"filled_shells": {"Pb 6s": {"electrons_per_atom": 1.8, "centre_eV": -5.66, "lower_mark_eV": -7.1, "upper_mark_eV": -0.6}, "Pb 6p": {"electrons_per_atom": 0.9, "centre_eV": -2.52, "lower_mark_eV": -3.8, "upper_mark_eV": -0.7}, "Eu 5d": {"electrons_per_atom": 1.1, "centre_eV": -2.74, "lower_mark_eV": -5.8, "upper_mark_eV": -1.1}, "Eu 4f": {"electrons_per_atom": 6.2, "centre_eV": -0.93, "lower_mark_eV": -1.6, "upper_mark_eV": -0.3}, "Al 3p": {"electrons_per_atom": 0.7, "centre_eV": -3.48, "lower_mark_eV": -5.4, "upper_mark_eV": -1.8}, "O 2p": {"electrons_per_atom": 5.1, "centre_eV": -2.35, "lower_mark_eV": -4.9, "upper_mark_eV": -0.9}}, "shares_within_0.3_eV_of_the_valence_band_top_percent": {"Eu 4f": 50, "O 2p": 41, "Pb 6s": 4, "Pb 6p": 2, "the rest": 2}, "shares_within_0.3_eV_of_the_conduction_band_bottom_percent": {"Eu 4f": 81, "O 2p": 16, "the rest": 2}, "shares_of_the_highest_filled_state_percent": {"Eu 4f": 54, "O 2p": 43, "Pb 6s": 1, "Pb 6p": 1, "the rest": 2}, "shares_of_the_lowest_empty_state_percent": {"Eu 4f": 83, "O 2p": 14, "Pb 6p": 1, "the rest": 2}, "other_spins_edge_below_the_valence_band_top_eV": 0.3, "other_spins_edge_above_the_conduction_band_bottom_eV": 2.53, "top_and_bottom_have_opposite_spins": false}, "ground_state": {"method": "r²SCAN", "program": "our DFT code", "energy_above_hull_meV_per_atom": 16, "magnetic_order": "ferromagnetic", "kind_of_order_is_decided_in_this_method": false}, "notes_on_the_results": {"notes": ["The remaining notes are on the crystal's structure and ground state.", "Its Eu has a moment of about 6 μB, which marks it as trivalent, or nearly so. The real trivalent ion has no moment in its ground state, since its orbital moment, which is left out here, cancels its spin. r²SCAN also puts its one empty majority-spin 4f level at or just above the Fermi level, which closes any real gap or makes it far too narrow.", "The magnetic order is undecided, since the lowest states are too close to rank with confidence.", "The gap depends on the order: in r²SCAN and on the same k-points, another state, with opposed spins and no net moment, has a gap that is 0.06 eV wider.", "The ground state's band edges weren't searched for again with spin–orbit coupling, so its gap with that may be too wide."]}, "run_times": {"this_property": ["Our DFT code, r²SCAN single point with density of states (56 atoms, 3×3×3 k-mesh, 6×6×6 k-mesh for the density of states, spin-polarised): 84 s on 16 vCPUs (AMD EPYC)."]}}